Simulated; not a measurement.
{"formula": "Cr3Ir", "space_group": "Pm-3n", "property": "vacancy", "of": {"defect": "Ir vacancy", "charge": 0}, "method": {"name": "r²SCAN supercell, relaxed in a fixed cell", "program": "dft", "known_error": "In 25 pure metals the vacancy's energy was 0.3 eV from the measured one on average and up to 1.1 eV off; no alloy or metallic compound was checked, and of magnetic compounds only two oxides, whose O vacancies were 0.3 and 0.9 eV too high."}, "notes": ["It is in an antiferromagnetic supercell of 64 atoms that repeats every 9.4 Å.", "In the compound the chemical potential of Ir is at most its element's, and wherever it is lower, the vacancy costs less by as much.", "The values leave out spin–orbit coupling.", "The remaining notes are on the crystal's structure and ground state.", "A real form can lie above another if it is made at high pressure or temperature. DFT can also misrank two forms, as r²SCAN puts rutile above anatase, and hcp Co above bcc.", "r²SCAN puts the magnetic metals Cr, Fe and Co too low in energy beside many of their compounds, so one that has been made can seem unstable, most of all where that element is among its competing phases.", "r²SCAN can give a metal moments that are too large, or that the real one lacks, and can choose the wrong order."], "caution": "The crystal's structure or ground state is in some doubt; see the notes after the results.", "structure": {"cell": {"a": 4.716}, "sites": [["Cr", "6c", 0.25, 0, 0.5], ["Ir", "2a", 0, 0, 0]], "relaxed_in": "r²SCAN", "starting_structure": "a measured one from the Crystallography Open Database"}, "values": {"formation_energy_with_its_atom_put_in_its_element_eV": 3.35, "the_same_with_no_atom_moved_eV": 3.41, "element_as": "fcc Ir (space group Fm-3m)", "change_of_net_moment_muB": 0.0}, "ground_state": {"method": "r²SCAN", "program": "dft", "energy_above_hull_meV_per_atom": 89, "magnetic_order": "antiferromagnetic"}, "notes_on_the_results": {"notes": ["Relaxing moves the nearest atoms: 12 Cr by 0.02 Å inwards on average.", "A learned potential (PET-OMat) gave DFT its first guess, and found no other low minimum by pushing the atoms around this vacancy. The potential also relaxed nearby atoms of other elements into the empty site. Only its lowest result was a further starting structure for DFT, with one Cr moved in from 4.2 Å away, though the nearest Cr lies at 2.6 Å. That gave no clearly lower form. Also relaxed: the same site from a starting structure with another element's atom in the empty site, 0.51 eV higher (its largest move is Cr's 4.27 Å and its shortest new contact is Cr–Cr at 2.57 Å). That comparison is only on the relaxation's coarser k-points.", "The remaining notes are on the crystal's structure and ground state.", "Another structure of this formula, one built by analogy with a form of Mn₃Ir, in space group Cmcm, lies 7 meV per atom below the crystal.", "In its magnetic order, a distortion strains the crystal by up to 1.2%, which is averaged out in the structure that is given."]}, "run_times": {"this_property": ["The learned potential PET-OMat, relaxations of a supercell with a vacancy (63 atoms, 1 defect position): 21 s on 16 vCPUs (Intel Xeon).", "r²SCAN relaxation in a fixed cell, 4 runs (3×3×3 k-mesh, spin-polarised): from 1.9 min (63 atoms, 5 steps) to 6.2 min (63 atoms, 6 steps) on 16 vCPUs, summing to 16 min.", "r²SCAN single point, 4 runs (spin-polarised): from 22 s (8 atoms, 1,568 k-points) to 5.2 min (63 atoms, 196 k-points) on 16 vCPUs, summing to 12 min.", "r²SCAN single point (8 atoms, 6×6×6 k-mesh, spin-polarised): 17 s on 4 vCPUs (AMD EPYC).", "Together these used 7.6 vCPU-hours.", "Its runs, timed or not, include those on the perfect crystal, but not any shared ones behind its element's energy.", "Besides those, the learned potential PET-OMat, relaxations with an atom of another element moved into the empty site: 23 min on 16 vCPUs (AMD EPYC), for 64 vacancies at once."]}}